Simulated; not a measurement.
{"formula": "C11H6As2Fe3O9", "space_group": "Cmc2_1", "property": "Bader charges", "method": {"name": "r²SCAN+rVV10, with Bader's analysis of the density", "program": "our DFT code", "known_error": "In our tests on over 100 crystals, our DFT code's and VASP's mean charges of an element differed by 0.01 e in the median, and by about 0.3 e at most, in perchlorates, where our DFT code's match a calculation with all the electrons."}, "notes": ["Sites are numbered by element in the order of the structure's list, and are given only where an element's atoms differ by 0.05 e or more.", "A Bader charge is not an oxidation state: in a salt it's usually smaller, and in an alloy it also counts how the atoms share the space.", "Our own script averages the atoms' charges, and gives any maximum of the density on a bond between two like atoms of a non-metal or metalloid to those atoms.", "The remaining notes are on the crystal's structure and ground state.", "In a crystal of molecules, the gap in r²SCAN+rVV10 was typically 35 to 45% narrower than by G₀W₀ in our tests."], "values": {"mean_charges_e": {"Fe": 0.64, "H": 0.08, "C": 0.73, "As": 0.18, "O": -1.2}, "charges_of_unlike_sites_e": {"Fe1": 0.66, "Fe2": 0.58, "Fe3": 0.69, "C1": 0.98, "C2": 1.01, "C3": 0.94, "C4": 0.98, "C5": 0.99, "C6": 0.95, "C7": -0.35}, "mean_basin_volumes_Å3": {"Fe": 10.0, "H": 6.6, "C": 10.6, "As": 19.8, "O": 19.7}}, "structure": {"cell": {"a": 10.589, "b": 12.189, "c": 12.783}, "sites": [["Fe", "4a", 0, 0.0601, 0], ["Fe", "4a", 0, 0.2714, 0.0718], ["Fe", "4a", 0, 0.3276, 0.8652], ["H", "8b", 0.1418, 0.315, 0.3829], ["H", "8b", 0.155, 0.345, 0.5194], ["H", "8b", 0.1609, 0.2061, 0.4751], ["C", "4a", 0, 0.0238, 0.3889], ["C", "4a", 0, 0.2696, 0.7403], ["C", "4a", 0, 0.4145, 0.0762], ["C", "8b", 0.1237, 0.0012, 0.0738], ["C", "8b", 0.1245, 0.4231, 0.8512], ["C", "8b", 0.128, 0.2479, 0.1555], ["C", "8b", 0.1849, 0.2907, 0.4565], ["As", "8b", 0.1325, 0.1997, 0.9425], ["O", "4a", 0, 0.0792, 0.3162], ["O", "4a", 0, 0.2302, 0.6588], ["O", "4a", 0, 0.4916, 0.5883], ["O", "8b", 0.2068, 0.0358, 0.6193], ["O", "8b", 0.2073, 0.483, 0.8418], ["O", "8b", 0.2117, 0.2304, 0.2106]], "relaxed_in": "r²SCAN+rVV10", "starting_structure": "a measured one from the Crystallography Open Database"}, "ground_state": {"method": "r²SCAN+rVV10", "program": "our DFT code", "energy_above_hull_meV_per_atom": 315, "magnetic_order": "none"}, "notes_on_the_results": {"notes": ["The basins leave out 2% of the cell, where the density is under 0.001 electrons per bohr³."]}, "run_times": {"this_property": ["Our DFT code, r²SCAN+rVV10 single point with Bader charges (62 atoms, 63 k-points): 88 s on 16 vCPUs (Intel Xeon)."]}}